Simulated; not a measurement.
{"formula": "VFeCo2", "space_group": "P4/mmm", "property": "relaxed structure and formation energy", "method": {"name": "r²SCAN", "program": "dft", "known_error": "On magnetic metals in our tests, it missed measured formation enthalpies by 0.08 eV per atom and volumes by 2% on average. Its competing phases and elements may have used any of our builds. Put on one zero, their energies agreed within 0.13 meV per atom in nine of ten, but about one magnetic run in fifty ended in another state."}, "notes": ["A learned potential took the relaxation's first steps, and DFT finished it. No distortion of lower symmetry was looked for, except any that an order of spins or orbitals brings, so the crystal may be unstable against one.", "The hull is built from a list of measured and predicted phases of these elements, in the same method. Most of those were relaxed by a learned potential and then loosely by DFT, which in a few left the potential's cell as it was.", "In our tests the cohesive energies of 22 transition metals missed by 0.4 eV per atom on average, and a compound carries its elements' errors in proportion.", "The states at the Fermi level are averaged over about 0.1 eV.", "The formation energy is relative to bcc V, ferromagnetic bcc Fe and ferromagnetic fcc Co (lower in r²SCAN than its usual form).", "r²SCAN puts the magnetic metals Cr, Fe and Co too low in energy beside many of their compounds, so one that has been made can seem unstable, most of all where that element is among its competing phases. In our tests, the formation energies of CoSb, Co₂P, Zr₂Co, HfCo₂, FeGe, FeSi and Cr₃Si lay about 0.1 to 0.2 eV per atom above measured ones, but those of Pt's alloys with Cr or Fe (CrPt₃, FePt, FePt₃ and Fe₃Pt) lay about as far below.", "r²SCAN can give a metal moments that are too large, or that the real one lacks, and can choose the wrong order."], "structure": {"cell": {"a": 3.581, "c": 3.512}, "sites": [["V", "1a", 0, 0, 0], ["Fe", "1c", 0.5, 0.5, 0], ["Co", "2e", 0, 0.5, 0.5]], "relaxed_in": "r²SCAN", "before_relaxation": {"source": "a calculated one from the Alexandria database", "space_group": "P4/mmm", "cell": {"a": 3.571, "c": 3.517}, "sites": [["V", "1a", 0, 0, 0], ["Fe", "1c", 0.5, 0.5, 0], ["Co", "2e", 0, 0.5, 0.5]]}}, "values": {"formation_energy_eV_per_atom": -0.04, "energy_above_hull_meV_per_atom": 147, "cohesive_energy_eV_per_atom": 4.74, "band_gap_eV": 0.0, "states_at_fermi_level_per_eV_per_atom": 0.75, "unenhanced_sommerfeld_coefficient_mJ_per_K2_per_mol_of_atoms": 1.78, "density_g_per_cm3": 8.28, "volume_Å3_per_atom": 11.26, "magnetic_order": "ferrimagnetic", "kind_of_order_is_decided_in_this_method": true, "net_moment_μB_per_formula_unit": 2.85, "dimensions_of_bonding": 3, "is_polar": false, "nearest_neighbours_Å": {"Fe–Co": 2.51, "V–Co": 2.51}, "neighbours": {"V": "8 Co at 2.51 Å and 4 Fe at 2.53 Å [cuboctahedron]", "Fe": "8 Co at 2.51 Å and 4 V at 2.53 Å [cuboctahedron]", "Co": "4 V at 2.51 Å, 4 Fe at 2.51 Å and 4 Co at 2.53 Å [cuboctahedron]"}, "shortest_distances_of_other_pairs_Å": {"V–V": 3.51, "Fe–Fe": 3.51}, "lowest_mixture_of_other_formulas": [{"formula": "FeCo", "space_group": "Pm-3m", "share_of_atoms": 0.5, "formation_energy_eV_per_atom": -0.219, "structure_is_from": "the Materials Project"}, {"formula": "VCo", "space_group": "Pm-3m", "share_of_atoms": 0.5, "formation_energy_eV_per_atom": -0.155, "structure_is_from": "the Materials Project"}], "energy_above_that_mixture_meV_per_atom": 147}, "notes_on_the_results": {"notes": ["Another structure of this formula, one built by analogy with a form of VCo₂Ni, in space group R-3m, lies 29 meV per atom above the crystal."]}, "run_times": {"relaxation_and_ground_state": ["The learned potential PET-OMat, first guess at the structure, which DFT may not use (4 atoms): 10 s on 4 vCPUs (AMD EPYC).", "r²SCAN single point (4 atoms, 200 k-points, spin-polarised): 12 s on 4 vCPUs (AMD EPYC).", "r²SCAN relaxation (4 atoms, 864 k-points, spin-polarised, 7 steps): 16 s on 4 vCPUs (AMD EPYC).", "r²SCAN relaxation, 3 runs (spin-polarised): from 12 s (8 atoms, 432 k-points, 2 steps) to 26 s (8 atoms, 432 k-points, 12 steps) on 16 vCPUs (AMD EPYC), summing to 53 s.", "r²SCAN single point, 13 runs (light settings): from 6 s (4 atoms, 972 k-points) to 27 s (8 atoms, 504 k-points, spin-polarised) on 4 vCPUs (AMD EPYC), summing to 2.8 min.", "r²SCAN single point, 2 runs (8 atoms, spin-polarised): 9 s (8×8×8 k-mesh, light settings) and 16 s (10×10×10 k-mesh) on 16 vCPUs (AMD EPYC).", "r²SCAN single point with band energies (4 atoms, 4,394 k-points, bands at 398 k-points, spin-polarised): 16 s on 16 vCPUs (AMD EPYC).", "Together these used 39 vCPU-minutes."]}}